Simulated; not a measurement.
{"step": "BBB* → B2* + B*", "face": "Ir(211)", "about": "Part of a survey of atoms and small clusters of C, B, Si and P, some with N or O, which a precursor or co-reactant might leave in the thermal atomic layer deposition of Ir on itself. The slab was cut from the crystal at rev-vdW-DF2's lattice (a = 3.859 Å), and is 8.5 Å thick, with its lowest 50% of atoms held. It has (111) terraces three atoms wide, between (100) steps. In rev-vdW-DF2's tests of this slab with Cl, CO and an adatom, a finer k-mesh than the energies' moved an energy of adsorption by up to 0.008 eV (0.4%), a wider cell (where the site was the same) by 0.009 eV (0.5%), and more held layers by 0.02 eV (1.2%), where the percentages are of those energies' mean size.", "method": "Plane-wave PAW DFT in our DFT code. rev-vdW-DF2 made the structures and vibrations, from starts that learned potentials proposed, and r²SCAN+rVV10, optB88-vdW and RPBE are single points on those structures. optB88-vdW is close kin to rev-vdW-DF2, so their agreement shows little, and RPBE has no dispersion, so it binds large fragments too weakly. A star marks what is adsorbed. Each fragment is alone in its cell on a clean face, where a film that grows is crowded and rough. Energies are electronic, with no zero-point energy unless they say so. The slab is Ir72, with its lowest 36 atoms held, in a cell of 1.09 nm² by 22.5 Å, with a dipole correction. Its k-mesh is 2×2 shifted for structures and 3×3 shifted for energies, which are extrapolated from a Gaussian smearing of 0.2 eV. Each energy had a search for lower electronic states. rev-vdW-DF2's also tested for a magnet, and the other methods have spin only where it found one. Wavenumbers are with the slab held still, so by the reduced mass the stretch of a bond to one of its atoms is too low, by up to about half where that atom is much the lighter. Reactants and products are each at their lowest found, and apart, from runs that aren't among those timed here. Atoms count as bonded within 1.22 times the sum of their covalent radii plus 0.1 Å, and hollows of different stacking aren't told apart.", "search": "The learned potential PET-MAD began 18 scans and 40 guesses with the bonds half made, and refined the lowest, which it also tried at 24 other places. Another learned potential climbed from 32 copies of the lowest tops. DFT tried 3 of the lowest paths, and a lower one may exist. Moves between sites and conformers are taken to be faster than the step. One calculator jumped between all these structures, which is the likely cause of any warning on its trajectory's energy.", "known_errors": ["Against 15 barriers of small molecules on Ru, Rh, Ir and NiAl, derived from measurements (three are those of functionals that match molecular beams, one of them RPBE), the mean absolute error was 0.41 eV (46% of the mean size) in rev-vdW-DF2, 0.50 (55%) in r²SCAN+rVV10, 0.35 (39%) in optB88-vdW and 0.16 (18%) in RPBE. On average rev-vdW-DF2 put the 7 from the gas 0.56 eV (77%) too low, the 5 splittings on the surface 0.29 eV (31%) too low and the 3 recombinations 0.28 eV (22%) too high. In rev-vdW-DF2, 29 differences between them of over 0.2 eV (0.87 on average) were 58% off, and 86% had the right sign. So rev-vdW-DF2 missed our pass mark (0.2 eV and 25%, with differences under 50% off and 85% right in sign). RPBE met it. Trends between faces are barely tested. No measured case had a halogen, a precursor or a large ligand, or was on Mo or a silicide.", "No measured case had B, Si, P, a bare cluster or a C–C scission, and the error in an energy of formation grows with each atom.", "A random 162 steps were searched again on PET-MAD alone, about three times as hard and from another seed. In rev-vdW-DF2 its top was over 0.1 eV lower (about 14% of a typical barrier) in 24, and that much higher in 11. Only 10 of the lower ones were converged saddles that lead to the products, and those were at most 0.5 eV lower.", "As a test of the program alone, VASP made r²SCAN+rVV10 single points on the same structures for 1099 steps of smaller fragments without spin. Its barriers differed from our DFT code's by a mean 0.004 eV (0.6% of their mean size), and by at most 0.03."], "outcome": "The top is a saddle that was converged on DFT's forces, with a negative curvature along its mode. DFT relaxations from its two sides gave the structures before and after it. Those could stop at 0.05 eV/Å, so either may be a shelf and no true minimum.", "top_above_the_reactants_eV": {"rev-vdW-DF2": 0.23, "r²SCAN+rVV10": 0.25, "optB88-vdW": 0.09, "RPBE": 0.08, "range": "0.17 eV, 105% of their mean size (0.16 eV without RPBE)"}, "reaction_energy_eV": {"rev-vdW-DF2": -0.88, "r²SCAN+rVV10": -1.05, "optB88-vdW": -0.87, "RPBE": -0.85, "range": "0.20 eV, 22% of their mean size (0.18 eV without RPBE)", "signs": "agree"}, "rates": {"about": "By transition-state theory, at kT/h over the highest in free energy of the top and the two sides, with no tunnelling, diffusion or count of equivalent paths. Where two fragments meet, a constant is per site, and is to be multiplied by both coverages. The adsorbate's atoms vibrate harmonically on a rigid slab, with imaginary modes and those under 50 cm⁻¹ raised to that, which understates the entropy of what is loosely bound.", "°C": [200, 300, 400], "forward": {"rev-vdW-DF2_zero_point_change_to_the_top_eV": -0.02, "rev-vdW-DF2_prefactor_over_the_top_at_300_°C_per_s": "4.0e+12", "log10_rate_constant_per_s": {"rev-vdW-DF2": [10.3, 10.7, 11.0], "r²SCAN+rVV10": [10.0, 10.5, 10.8], "optB88-vdW": [11.8, 11.9, 12.0], "RPBE": [11.9, 12.0, 12.1], "range": [1.9, 1.5, 1.3], "range_without_RPBE": [1.8, 1.4, 1.2]}}, "backward": {"rev-vdW-DF2_zero_point_change_to_the_top_eV": -0.02, "rev-vdW-DF2_prefactor_over_the_top_at_300_°C_per_s": "4.2e+12", "log10_rate_constant_per_s": {"rev-vdW-DF2": [1.0, 3.0, 4.5], "r²SCAN+rVV10": [-1.1, 1.3, 3.0], "optB88-vdW": [2.5, 4.3, 5.6], "RPBE": [2.8, 4.5, 5.8], "range": [3.9, 3.2, 2.8], "range_without_RPBE": [3.6, 3.0, 2.6]}}}, "in_rev-vdW-DF2": {"apart": {"BBB*": "B to 4 Ir (×2); B to 2 Ir", "B*": "B to 4 Ir", "B2*": "B to 3 Ir; B to 4 Ir"}, "along_the_path": {"before": {"eV_against_the_top_on_the_structures_mesh": -0.11, "parting_B2–B3_Å": 1.97, "bonded": "B to 3 Ir (×2); B to 5 Ir"}, "top": {"eV_against_the_top_on_the_structures_mesh": 0.0, "parting_B2–B3_Å": 2.7, "bonded": "B to 3 Ir (×2); B to 4 Ir"}, "after": {"eV_against_the_top_on_the_structures_mesh": 0.0, "parting_B2–B3_Å": 2.87, "bonded": "B to 3 Ir (×2); B to 4 Ir"}}, "at_the_top": {"bonds_to_the_slab_Å": {"B1–Ir(s)": [2.01, 2.02, 2.04], "B2–Ir(s)": [1.98, 2.05, 2.14], "B3–Ir(s)": [2.03, 2.08, 2.13, 2.15]}, "own_bonds_Å": {"B1–B2": 1.87}, "bader_charge_e": 0.99, "bader_charges_e": {"B1": 0.32, "B2": 0.4, "B3": 0.28}, "work_function_eV": {"clean": 5.53, "with_it": 5.52}, "d_band_centre_of_the_bonded_atoms_when_clean_eV": -2.1, "largest_move_of_a_slab_atom_Å": 1.32, "wavenumbers_cm-1": "235 271 317 444 465 563 653 690 752", "structure_Å": "B1 0.00 0.00 0.73; B2 -1.34 1.30 0.56; B3 -0.25 3.73 0.08; Ir(s) -0.68 -1.21 -0.72; Ir(s) 0.51 1.95 0.86; Ir(s) 1.92 -0.27 0.07; Ir(s) -2.75 0.53 -0.71; Ir(s) -2.31 3.14 0.09; Ir(s) 1.22 3.20 -1.36; Ir(s) -0.95 4.96 -1.36"}}, "doubts": ["Some of these results are doubtful; see the notes after them."], "notes_on_the_results": {"doubts": ["On a rigid slab the saddle has no imaginary mode, so its lowest one is left out of the rates.", "The top moves an atom of the slab by 1.32 Å, so it doesn't simply lie on the face as that was cut."]}, "run_times": ["a search for a fragment's poses with the learned potential PET-MAD (75 atoms): 372 s on 16 vCPUs (AMD EPYC).", "a search for a step's saddles with the learned potential PET-MAD (75 atoms): 845 s on 16 vCPUs (Intel Xeon).", "rev-vdW-DF2 search for a saddle and its ends in our DFT code, with the learned potential PET-MAD choosing the steps, 2 runs (75 atoms): 467 to 1,099 s each on 16 vCPUs (AMD EPYC, Intel Xeon).", "rev-vdW-DF2 relaxation of a slab in our DFT code (72 atoms): 37 s on 16 vCPUs (AMD EPYC).", "rev-vdW-DF2 single point on a slab in our DFT code, with a search for lower electronic states, 3 runs (72 to 75 atoms): 26 to 355 s each on 16 vCPUs (AMD EPYC).", "r²SCAN+rVV10 single point on a slab in our DFT code, with a search for lower electronic states, 2 runs (72 to 75 atoms): 165 to 259 s each on 16 vCPUs (AMD EPYC, Intel Xeon).", "optB88-vdW single point on a slab in our DFT code, with a search for lower electronic states, 2 runs (72 to 75 atoms): 40 to 118 s each on 16 vCPUs (AMD EPYC, Intel Xeon).", "RPBE single point on a slab in our DFT code, with a search for lower electronic states, 2 runs (72 to 75 atoms): 47 to 66 s each on 16 vCPUs (AMD EPYC, Intel Xeon).", "searches for saddles and their ends with a learned potential, and not DFT (75 atoms): 16 s on one shared H100.", "rev-vdW-DF2 force constants of an adsorbate by finite differences in our DFT code (75 atoms): 230 s on 16 vCPUs (AMD EPYC)."]}